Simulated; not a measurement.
{"formula": "LiInS2", "space_group": "Pna2_1", "property": "large polarons", "method": {"name": "r²SCAN, by Fröhlich's model and Feynman's solution of it, from the band masses, the Born charges and the vibrations at Γ", "program": "dft", "known_error": "In our tests on six simple semiconductors and halides, the electrons' coupling lay within 20% of the value that follows from measurements in five (listed by Devreese, arXiv:cond-mat/0004497) and was half of it in CuCl (whose measured phonon we took from memory), and holes, edges of d or f bands and compounds of Pb, Bi or Po weren't tested."}, "notes": ["Spin–orbit coupling is left out. Where an edge is made of the levels of In, other than s levels, it can change that carrier's mass severalfold, and the other values change with the mass.", "Masses are in electron masses, at the polar phonons' energy from each band edge, and α is the Fröhlich coupling. The model leaves out short-range forces, which can trap a carrier whatever its α.", "The remaining notes are on the crystal's structure and ground state.", "The gap in r²SCAN is typically 20 to 30% too narrow, by our tests."], "structure": {"cell": {"a": 6.934, "b": 8.095, "c": 6.527}, "sites": [["Li", "4a", 0.0852, 0.1242, 0], ["In", "4a", 0.0812, 0.6256, 0.0019], ["S", "4a", 0.081, 0.6279, 0.3818], ["S", "4a", 0.083, 0.1231, 0.3751]], "relaxed_in": "r²SCAN", "starting_structure": "a measured one from the Crystallography Open Database"}, "values": {"electron_frohlich_coupling": 0.914, "electron_polaron_binding_meV": 39, "electron_polaron_mass_m_e": 0.41, "hole_frohlich_coupling": 1.78, "hole_polaron_binding_meV": 76, "hole_polaron_mass_m_e": 2.2, "mean_longitudinal_polar_phonon_meV": 42}, "ground_state": {"method": "r²SCAN", "program": "dft", "energy_above_hull_meV_per_atom": 0, "magnetic_order": "none"}, "notes_on_the_results": {"notes": ["ε∞ is 4.58 and ε₀ is 7.53, and 1/ε∞ − 1/ε₀, as a mean over directions, is 0.0855. The longitudinal polar modes that screen most lie between 17 and 51 meV.", "Electrons, at Γ: the conductivity mass is 0.35, and α uses ⟨√m⟩² = 0.34. Summed over the polar modes, α is 0.91, and with a mean phonon of 42 meV the length √(ħ/2mω) is 16.4 Å. The polaron is bound by 38.7 meV, and its mass is 0.41.", "Holes, at Γ: the conductivity mass is 1.5, and α uses ⟨√m⟩² = 1.3, over 2 bands. Summed over the polar modes, α is 1.78, and with a mean phonon of 42 meV the length √(ħ/2mω) is 8.4 Å. The polaron is bound by 76.4 meV, and its mass is 2.2. The bands' mixing, which is left out, would make the polaron heavier. By direction and band, the masses run from about 0.34 to 2.4 or more, so one mass stands for them only roughly.", "Each band within 0.12 eV of an edge is calculated out to 0.4 Å⁻¹ from it, and interpolated smoothly between the calculated directions. The conductivity mass is from the carriers' mean squared speed in those bands, by Boltzmann's weights. Their kT is set to two fifths of the phonons' energy, so that a parabolic band's current would be carried at that energy.", "For the coupling and the range of masses, a band is taken as a parabola in each direction, which understates α and the polaron's mass where it flattens further out. Where it doesn't reach the phonons' energy, the parabola is fitted where it comes nearest to that, and is rough. In the coupling, a split-off band counts by its Boltzmann factor at 300 K, or is left out if it's over 0.04 eV away and flat in some direction. A polaron's mass is the conductivity mass times the factor that Feynman's whole solution gives for the ellipsoid that best fits its band."]}, "run_times": {"this_property": ["r²SCAN DFPT Γ-point phonons, permittivity and Born charges with their ground state (16 atoms, 48 k-points, further k-points of its own for the field's response): 43 s on 16 vCPUs (AMD EPYC).", "r²SCAN single point with band energies (16 atoms, 36 k-points, bands at 56 k-points): 14 s on 16 vCPUs (AMD EPYC).", "Together these used 15 vCPU-minutes."]}}